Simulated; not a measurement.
{"formula": "YWC2", "space_group": "Pnma", "property": "Seebeck coefficient against doping and temperature", "of": {"carriers": "holes"}, "method": {"name": "Boltzmann equation at a constant relaxation time, on HSE06's bands with spin–orbit coupling, as our own script fitted them to its levels and r²SCAN's", "program": "The DFT code and BoltzTraP2 26.3.1", "known_error": "In our tests on five undoped semimetals at 300 K, it had the wrong sign in two, and missed the measured coefficients by 8 to 79 μV/K, while it gave another, Fe₂VAl, a false gap of about 1 eV. In later tests with the DFT code on ScAs and WSi₂, whose bands overlap by over 1 eV, it had the right signs, and missed their small coefficients by up to 7 μV/K. Our only test on a doped crystal whose bands overlap by over 0.1 eV in r²SCAN was Cu₃SbSe₄, which is really a semiconductor, and there it missed measured coefficients by up to 370 μV/K. Our checks add no k-points between the lines that a note describes, so a value can occasionally be off by several times what they show, above all where many bands cross near an edge, as in a supercell."}, "notes": ["Each mass is that of one parabolic band with as many holes and the same conductivity or Seebeck coefficient. Those are of the holes alone, and count the undoped crystal's own among them.", "The values without an axis are for grains of all orientations side by side.", "While one sign of carrier conducts, the coefficient depends on how the relaxation time changes with energy, and not on its length. The second set of values has scattering in proportion to the density of states, which in doped crystals missed measurements by more, nearly always falling short, and sometimes had the wrong sign. Among undoped semimetals it had the measured sign in CoSi, NbP, NbAs, TaAs and ScAs, but on r²SCAN's bands not in Fe₂VAl.", "Doping only moves the Fermi level in the static crystal's bands, which is crude at 10²¹ per cm³. Phonon drag and polarons are left out, and whether the crystal can be so doped or so heated isn't calculated."], "caution": "Some of these results are doubtful; see the notes after them.", "values": {"net_doping_per_cm3": [1e+18, 1e+19, 1e+20, 1e+21], "seebeck_coefficient_microvolt_per_K": {"300 K": [0, 0, 0, 2], "600 K": [1, 1, 1, 1], "900 K": [0, 0, 0, -1]}, "seebeck_coefficient_with_scattering_by_density_of_states_microvolt_per_K": {"300 K": [10, 10, 10, 8], "600 K": [17, 17, 16, 12], "900 K": [18, 18, 18, 13]}, "seebeck_coefficient_by_axis_microvolt_per_K": {"a": {"300 K": [3, 3, 2, 2], "600 K": [7, 7, 7, 4], "900 K": [10, 10, 10, 8]}, "b": {"300 K": [5, 5, 5, 6], "600 K": [10, 10, 10, 10], "900 K": [11, 11, 11, 12]}, "c": {"300 K": [-8, -8, -8, -5], "600 K": [-14, -14, -14, -15], "900 K": [-23, -23, -23, -26]}}, "conductivity_over_relaxation_time_1e18_per_ohm_m_s": {"300 K": [220, 220, 220, 220], "600 K": [220, 220, 220, 220], "900 K": [220, 220, 220, 220]}, "conductivity_over_relaxation_time_by_axis_1e18_per_ohm_m_s": {"a": {"300 K": [120, 120, 120, 120], "600 K": [110, 110, 120, 120], "900 K": [110, 110, 110, 120]}, "b": {"300 K": [310, 310, 310, 330], "600 K": [310, 310, 320, 330], "900 K": [320, 320, 320, 330]}, "c": {"300 K": [220, 220, 220, 210], "600 K": [220, 220, 220, 210], "900 K": [220, 220, 220, 210]}}, "undoped_seebeck_coefficient_microvolt_per_K": {"300 K": 0, "600 K": 1, "900 K": 0}, "undoped_seebeck_coefficient_with_scattering_by_density_of_states_microvolt_per_K": {"300 K": 10, "600 K": 17, "900 K": 18}, "undoped_seebeck_coefficient_by_axis_microvolt_per_K": {"a": {"300 K": 3, "600 K": 7, "900 K": 10}, "b": {"300 K": 5, "600 K": 10, "900 K": 11}, "c": {"300 K": -8, "600 K": -14, "900 K": -23}}, "undoped_conductivity_over_relaxation_time_1e18_per_ohm_m_s": {"300 K": 220, "600 K": 220, "900 K": 220}, "undoped_conductivity_over_relaxation_time_by_axis_1e18_per_ohm_m_s": {"a": {"300 K": 120, "600 K": 110, "900 K": 110}, "b": {"300 K": 310, "600 K": 310, "900 K": 320}, "c": {"300 K": 220, "600 K": 220, "900 K": 220}}, "undoped_carriers_of_each_sign_per_cm3": {"300 K": 1.9e+21, "600 K": 2e+21, "900 K": 2.2e+21}, "fermi_level_below_the_valence_band_top_eV": {"300 K": [0.44, 0.44, 0.45, 0.5], "600 K": [0.45, 0.45, 0.45, 0.5], "900 K": [0.45, 0.45, 0.46, 0.51]}, "conductivity_mass_in_electron_masses": {"300 K": [0.51, 0.51, 0.52, 0.56], "600 K": [0.53, 0.53, 0.53, 0.57], "900 K": [0.56, 0.56, 0.57, 0.6]}, "seebeck_mass_in_electron_masses": {"300 K": [1.1, 1.1, 1.1, 1.1], "600 K": [1.1, 1.1, 1.1, 1.1], "900 K": [1.1, 1.1, 1.1, 1.0]}, "highest_power_factor_over_relaxation_time_1e10_W_per_m_K2_s": {"300 K": null, "600 K": null}, "doping_at_that_power_factor_per_cm3": {"300 K": null, "600 K": null}, "seebeck_coefficient_at_that_power_factor_microvolt_per_K": {"300 K": null, "600 K": null}, "overlap_of_these_bands_eV": 0.82}, "structure": {"cell": {"a": 5.721, "b": 3.379, "c": 10.775}, "sites": [["Y", "4c", 0.0868, 0.25, 0.1372], ["W", "4c", 0.4026, 0.25, 0.8888], ["C", "4c", 0.1587, 0.25, 0.7529], ["C", "4c", 0.2206, 0.25, 0.4824]], "relaxed_in": "r²SCAN", "starting_structure": "a calculated one from the Materials Project"}, "ground_state": {"method": "r²SCAN", "program": "dft", "energy_above_hull_meV_per_atom": 6, "magnetic_order": "none"}, "notes_on_the_results": {"notes": ["The bands are r²SCAN's, corrected by a fit to HSE06's own levels at 54 k-points. Near the edges the fit misses a point that is left out of it by about 7 meV, on average.", "The bands have an overlap of 0.82 eV. A narrow gap or an overlap can change much with the method, and these results with it. HSE06 was made self-consistent on a thin k-mesh, which can widen a narrow gap by about 0.05 eV.", "Within 0.3 eV of their top, the valence bands have maxima at a point near k = (0.47, 0.01, 0) (2 valleys), at a point near k = (0.08, 0.01, 0.33) (4 valleys, 0.10 eV lower) and at a point near k = (0.5, 0.5, 0.42) (2 valleys, 0.25 eV lower). Here k is in the reciprocal axes of the conventional cell. Valleys with a barrier of under 15 meV between them count as one. Where two bands cross, the interpolation can make the crossing look like a valley.", "The sums count the calculated bands' states within 1.2 eV of the band edges, with BoltzTraP2's limit on the Fermi function's argument (fd._FD_XMAX) set to 60. For the second set, our script finds the mean squared velocity at each energy in bins of 0.005 meV, on up to eight randomly shifted k-meshes.", "BoltzTraP2 interpolated the bands from 2,849 k-points that symmetry leaves distinct, and misses further points in and around the overlap by about 4 meV. The crystal's lattice planes lie up to 10.8 Å apart, so each k-point near a band edge was put on a line of 12 across the zone, at right angles to those planes. As a check, the sums were repeated with lines of half as many, and with a Fourier series that is smoother from one line to the next, and on a coarser mesh of the interpolated bands, each time with other random shifts. That changes the given tables of Seebeck coefficients and conductivities by 3% or less, with a coefficient's size taken as at least 86 μV/K and at most 500. Any that it changes by over 5%, or doesn't give, is null, as is an axis's coefficient wherever its conductivity is. So is any mass or power factor that rests on one, or itself changes by over 10%, or whose best doping isn't settled.", "If the real crystal has a gap, even HSE06 may leave it too narrow or closed, since the structure was relaxed without one, which can move the bonds that set it.", "The undoped crystal's own electrons and holes change the coefficient by 10 μV/K or more up to 10²¹ per cm³ at 300 K, up to 10²¹ at 600 K and up to 10²¹ at 900 K, and the second set's often at heavier doping and lower temperature too. Those values, of which some even have their sign reversed, hang on the overlap, and on giving electrons and holes the same relaxation time.", "The undoped values hang on the overlap, and the coefficient above all on the assumption that electrons and holes have the same relaxation time.", "The highest power factor is sought among the dopings of 10¹⁷ to 10²¹ per cm³ that give the coefficient the carriers' own sign, and leave the Fermi level within 0.5 eV of the overlap. At 900 K there is no such doping."]}, "run_times": {"this_property": ["r²SCAN+SOC single point with band energies, 34 runs (16 atoms, 252 k-points): from 25 s (bands at 8 k-points) to 2.1 min (bands at 103 k-points) on 16 vCPUs, summing to 41 min.", "Gaussian-process model of a hybrid's correction to the bands, 4 runs: 2 s each on 4 vCPUs (Intel Xeon), summing to 8 s.", "HSE06+SOC single point with band energies, 4 runs (16 atoms, 30 k-points, light settings): from 7.8 min (bands at 9 k-points) to 12 min (bands at 12 k-points) on 16 vCPUs (AMD EPYC), summing to 37 min.", "BoltzTraP2, band interpolation and Boltzmann transport, 4 runs (16 atoms, 11 bands): from 86 s to 4.5 min (both of those: 2,849 irreducible k-points) on 4 vCPUs, summing to 11 min.", "BoltzTraP2, band interpolation and search for valleys (16 atoms, 11 bands, 798 irreducible k-points): 26 s on 4 vCPUs (AMD EPYC).", "Together these used 22 vCPU-hours."]}}